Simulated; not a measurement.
{"formula": "YSbSe3", "space_group": "P2_1/m", "property": "point defect", "of": {"defect": "Y on Sb's site"}, "method": {"name": "r²SCAN+rVV10 supercell at one k-point, searched from several starting structures in PBEsol, corrected for its size, and set against HSE06's band edges", "program": "VASP 6.6.1, with our DFT code for the band edges and the permittivity, and pydefect 0.10.1 for the correction"}, "notes": ["Charges from +2 to −2 were calculated, in a supercell of 50 atoms whose images lie 10.9 Å apart. There, at one mean-value k-point, away from Γ, VASP relaxed 17 defect structures with PBEsol, and then, with r²SCAN+rVV10, the best at each charge that the defect held. A relaxation stops, often at its first step in the second functional, once it is predicted to gain under 4 meV more in the first or 8 meV in the second, and that gain is counted. One that runs out of steps may have up to 50 meV left. The size correction (after Kumagai and Oba) uses a static permittivity of 8 to 28 by axis.", "An electron that might trap itself beside it wasn't sought. Only the nearest neighbours are listed, so longer bonds may be left out.", "The remaining notes are on the crystal's structure and ground state.", "Without spin–orbit coupling, a narrow gap in r²SCAN+rVV10 of a compound of Sb, Te, Hg or Tl can be too wide as well as too narrow."], "caution": "Some of these results are doubtful; see the notes after them.", "values": {"host_band_gap_eV": 1.33, "stable_charges": [0], "transition_levels": [], "formation_energy_with_fermi_level_at_valence_band_top_eV": {"0": 0.07}, "formation_energy_with_fermi_level_in_mid_gap_eV": 0.07, "growth_for_these_energies": {"favours_the_defect": "most", "chemical_potentials_from_elements_at_0_K_eV": {"Y": -4.76, "Sb": 0.0}, "in_equilibrium_with": ["the phases into which the crystal would decompose, in its place", "solid Sb₂Se₃ from the Materials Project", "solid Y₂Se₃ from the Materials Project"]}}, "structure": {"cell": {"a": 7.237, "b": 4.044, "c": 9.69, "beta": 90.37}, "sites": [["Y", "2e", 0.0745, 0.25, 0.1839], ["Sb", "2e", 0.4128, 0.25, 0.7979], ["Se", "2e", 0.1, 0.25, 0.6569], ["Se", "2e", 0.4211, 0.25, 0.3424], ["Se", "2e", 0.7718, 0.25, 0.9921]], "relaxed_in": "r²SCAN+rVV10", "starting_structure": "a calculated one from the Alexandria database"}, "ground_state": {"method": "r²SCAN+rVV10", "program": "our DFT code", "energy_above_hull_meV_per_atom": 30, "magnetic_order": "none"}, "notes_on_the_results": {"notes": ["Aligned by the mean electrostatic potential, HSE06's valence-band top lies 0.14 eV below r²SCAN+rVV10's, and its conduction-band bottom 0.16 eV above r²SCAN+rVV10's, whose gap is 1.03 eV with the supercell's settings. These values leave out spin–orbit coupling, which narrows the ground state's gap by 0.05 eV. Unless it is said below, a deep level stays put while those edges move, so its depth changes by that edge's shift.", "The defect is neutral at every Fermi level, with no level in the gap.", "At a charge of 0, it has 6 Se at 2.76 to 2.99 Å, where Sb had 6 Se at 2.64 to 3.20 Å.", "These energies put the crystal 30 meV per atom above its competing phases of other formulas, so it is taken as level with them, which narrows the chemical potentials' range or fixes them.", "With the Fermi level at the valence-band top, the formation energy is 2.01 eV at a charge of +2. By these runs that charge is never stable, and in a larger cell the defect may not keep it."], "on_the_method": {"known_error": "This sort of defect wasn't checked systematically, but donors' levels deeper than 0.1 eV were 0.4 eV from measured ones on average, and anion vacancies' 0.6 eV; formation energies were 0.5 eV off for Schottky and Frenkel pairs, nearly all in halides, and a like calculation of neutral oxygen vacancies was 0.8 eV off."}}, "run_times": {"this_property": ["Our DFT code, r²SCAN single point, 2 runs (10 atoms): 13 s (36 k-points) and 20 s (140 k-points) on 4 vCPUs (AMD EPYC).", "Our DFT code, r²SCAN single point with band energies (10 atoms, 36 k-points, bands at 86 k-points): 12 s on 16 vCPUs (AMD EPYC).", "Our DFT code, r²SCAN single point with band energies, 2 runs (10 atoms, 36 k-points): 12 s (bands at 22 k-points) and 22 s (bands at 29 k-points) on 4 vCPUs (AMD EPYC).", "Our DFT code, HSE06 single point with band energies (10 atoms, 72 k-points, bands at 3 k-points): 4.0 min on 16 vCPUs (Intel Xeon).", "Our DFT code, r²SCAN single point with band energies (10 atoms, 72 k-points, bands at 4 k-points): 11 s on 4 vCPUs (Intel Xeon 6975P-C).", "Our DFT code, r²SCAN DFPT Γ-point phonons, permittivity and Born charges with their ground state (10 atoms, 96 k-points, further k-points of its own for the field's response): 68 s on 16 vCPUs (AMD EPYC).", "pydefect, finite-size charge corrections, 15 runs: 2 to 7 s each on 4 vCPUs, summing to 37 s.", "Its runs, timed or not, include those on the perfect crystal, and any on an element, but not those behind its hull of competing phases."]}}